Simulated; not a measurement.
{"formula": "Cs2Co3(N3)8", "space_group": "P2_1/c", "property": "a calculation that gave no result", "of": {"calculation": "magnetocrystalline anisotropy", "settings": {"functional": "r2SCAN", "self-consistent": false}}, "method": {"name": "magnetocrystalline anisotropy, for the crystal as relaxed in r²SCAN", "program": "dft"}, "notes": ["The remaining notes are on the crystal's structure and ground state.", "r²SCAN makes azides too stable beside N₂. So an azide can seem stable though the real one would release energy by giving off N₂.", "r²SCAN can choose the wrong magnetic order, or give one to a crystal that really has none."], "caution": "The crystal's structure or ground state is in some doubt; see the notes after the results.", "structure": {"cell": {"a": 11.443, "b": 5.578, "c": 15.91, "beta": 115.82}, "sites": [["Cs", "4e", 0.4538, 0.1391, 0.8436], ["Co", "2a", 0, 0, 0], ["Co", "4e", -0.0016, 0.5007, 0.8936], ["N", "4e", 0.1073, 0.6843, 0.6244], ["N", "4e", 0.1023, 0.6814, 0.4395], ["N", "4e", 0.1103, 0.1662, 0.5295], ["N", "4e", 0.1261, 0.2405, 0.2846], ["N", "4e", 0.1366, 0.1343, 0.7286], ["N", "4e", 0.1263, 0.1145, 0.3431], ["N", "4e", 0.2082, 0.6416, 0.4454], ["N", "4e", 0.2171, 0.6548, 0.6799], ["N", "4e", 0.2266, 0.1474, 0.5681], ["N", "4e", 0.3104, 0.6046, 0.4509], ["N", "4e", 0.3232, 0.6264, 0.7349], ["N", "4e", 0.3375, 0.1258, 0.6061]], "relaxed_in": "r²SCAN", "starting_structure": "a measured one from the Crystallography Open Database"}, "ground_state": {"method": "r²SCAN", "program": "dft", "energy_above_hull_meV_per_atom": 349, "magnetic_order": "antiferromagnetic"}, "notes_on_the_results": {"notes": ["The anisotropy is not settled, since the spins' response to spin–orbit coupling comes out unstable. An unstable response may be the method's fault, or the calculated collinear order may be no minimum.", "The remaining notes are on the crystal's structure and ground state.", "Without a U, the gap in r²SCAN of a compound with moments on an open d shell can be several times too narrow."]}, "run_times": {"this_calculation": ["r²SCAN single point with force-theorem magnetic anisotropy, stopped by an error, 3 runs (58 atoms, 12 k-points, spin-polarised): 9.5 to 15 min each on 16 vCPUs, summing to 34 min."]}}